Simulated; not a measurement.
{"material": "amorphous B₀.₇Si₀.₃O₁.₆₅ on 4H-SiC", "family": "amorphous insulators on GaN and silicon carbide", "design": {"channel": "4H-SiC", "host": "B", "guest": "Si", "share": 0.3, "nitrogen": 0}, "what": "one periodic stack of amorphous B₀.₇Si₀.₃O₁.₆₅ and 4H-SiC(0001), with two interfaces", "formula": "B30C120H24O83Si133", "method": "Quenched from the melt with the learned potential PET-MAD, and partly relaxed in r²SCAN with the channel's inner planes held. The barriers use this stack's line-up, HSE06 edges for the channel, and dielectric-dependent PBE0 edges for the vibrating glass. The channel is two mirrored halves, whose backs are capped with hydrogen and face each other across a gap.", "check_against_measurements": {"summary": "Barriers for holes were compared with 18 photoemission values from three groups, mostly of simple oxides on GaN. A change of insulator within one group's values was 0.63 eV off, against 1.03 eV for predicting no change, but among the metal oxides alone it was hardly better than predicting no change. Barriers for electrons failed the same check (1.6 eV off, no better than no change), and oxynitrides, the interface's own dipole and the other properties are unchecked.", "properties": {"barrier for holes": {"bar": "missed, with an error in a change of 0.63 eV, where 0.5 was allowed and predicting no change gives 1.03", "least_change_taken_as_resolved": "0.65 eV"}}, "failed": {"barrier for electrons": "an error in a change of 1.63 eV, against a bar of 0.50 and 1.60 for predicting no change"}}, "known_limit": "Against 12 measured cases on GaN and SiC, ten of this method's conduction edges were within about 0.8 eV, as often high as low. MgO's was about 3 eV too low, and that of an oxide of Al and Ti 1.5 eV too high. So a change in the barrier for electrons between insulators was no better than predicting none.", "caveats": ["By our own rule, a cell is partly crystallised if its cations' strongest Bragg peak is over half a perfect crystal's. Glassy ones have 0.15 to 0.4 of it, and some lie between.", "The hybrid's gaps of these glasses can miss those of real films by about 2 eV either way. Silica's is 9.9 eV against a measured 8.9 (Afanas'ev and Stesmans, 2000), and MgO's barriers on GaN are 2.3 eV for holes and 0.1 for electrons, against a measured 1.2 and 2.8 (Supardan and colleagues, 2019)."], "quench_ps": 13.8, "partly_crystallised": false, "strongest_bragg_peak_of_the_cations": 0.149, "barriers_ev": {"electrons": 3.59, "holes": 3.48}, "r2scan_gap_at_one_k_point_ev": 2.953, "largest_force_left_ev_angstrom": 0.118, "structure_from_learned_potential": {"lattice_angstrom": [[9.228, 5.328, 0.0], [-9.228, 5.328, 0.0], [0.0, 0.0, 47.11]], "sites_fractional": [["Si", 0.0003, 0.5002, 0.5805], ["Si", 0.164, 0.836, 0.5839], ["Si", 0.9981, 0.003, 0.5807], ["Si", 0.1604, 0.3392, 0.5827], ["Si", 0.3375, 0.6754, 0.5822], ["Si", 0.3347, 0.173, 0.5815], ["Si", 0.4981, 0.502, 0.5803], ["Si", 0.6709, 0.8389, 0.5809], ["Si", 0.4972, 0.9968, 0.5822], ["Si", 0.6624, 0.3349, 0.5817], ["Si", 0.8295, 0.6647, 0.5831], ["Si", 0.8314, 0.1665, 0.5796], ["C", 0.1675, 0.6713, 0.5693], ["C", 0.3313, 0.0018, 0.5697], ["C", 0.1665, 0.1721, 0.5695], ["C", 0.3304, 0.5037, 0.5693], ["C", 0.5029, 0.8361, 0.5676], ["C", 0.4993, 0.3361, 0.5667], ["C", 0.6666, 0.6692, 0.5687], ["C", 0.8336, 0.002, 0.5662], ["C", 0.6628, 0.1671, 0.5692], ["C", 0.8322, 0.5006, 0.569], ["C", 0.9977, 0.8334, 0.5696], ["C", 0.9969, 0.3338, 0.5669], ["Si", 0.1671, 0.6681, 0.5287], ["Si", 0.3327, 1.0, 0.5289], ["Si", 0.1667, 0.1681, 0.5287], ["Si", 0.3324, 0.5006, 0.5286], ["Si", 0.5006, 0.8338, 0.528], ["Si", 0.4999, 0.3335, 0.5276], ["Si", 0.667, 0.6672, 0.5284], ["Si", 0.8333, 0.0001, 0.5273], ["Si", 0.6655, 0.1666, 0.5285], ["Si", 0.8328, 0.5001, 0.5285], ["Si", 0.9995, 0.8328, 0.5288], ["Si", 0.9997, 0.3332, 0.5276], ["C", 0.1667, 0.5, 0.515], ["C", 0.3333, 0.8333, 0.515], ["C", 0.1667, 1.0, 0.515], ["C", 0.3333, 0.3333, 0.515], ["C", 0.5, 0.6667, 0.515], ["C", 0.5, 0.1667, 0.515], ["C", 0.6667, 0.5, 0.515], ["C", 0.8333, 0.8333, 0.515], ["C", 0.6667, 1.0, 0.515], ["C", 0.8333, 0.3333, 0.515], ["C", 0.0, 0.6667, 0.515], ["C", 0.0, 0.1667, 0.515], ["Si", 0.1667, 0.5, 0.4748], ["Si", 0.3333, 0.8333, 0.4748], ["Si", 0.1667, 1.0, 0.4748], ["Si", 0.3333, 0.3333, 0.4748], ["Si", 0.5, 0.6667, 0.4748], ["Si", 0.5, 0.1667, 0.4748], ["Si", 0.6667, 0.5, 0.4748], ["Si", 0.8333, 0.8333, 0.4748], ["Si", 0.6667, 1.0, 0.4748], ["Si", 0.8333, 0.3333, 0.4748], ["Si", 0.0, 0.6667, 0.4748], ["Si", 0.0, 0.1667, 0.4748], ["C", 0.1667, 0.6667, 0.4614], ["C", 0.3333, 0.0, 0.4614], ["C", 0.1667, 0.1667, 0.4614], ["C", 0.3333, 0.5, 0.4614], ["C", 0.5, 0.8333, 0.4614], ["C", 0.5, 0.3333, 0.4614], ["C", 0.6667, 0.6667, 0.4614], ["C", 0.8333, 0.0, 0.4614], ["C", 0.6667, 0.1667, 0.4614], ["C", 0.8333, 0.5, 0.4614], ["C", 0.0, 0.8333, 0.4614], ["C", 0.0, 0.3333, 0.4614], ["Si", 0.1667, 0.6667, 0.4214], ["Si", 0.3333, 0.0, 0.4214], ["Si", 0.1667, 0.1667, 0.4214], ["Si", 0.3333, 0.5, 0.4214], ["Si", 0.5, 0.8333, 0.4214], ["Si", 0.5, 0.3333, 0.4214], ["Si", 0.6667, 0.6667, 0.4214], ["Si", 0.8333, 0.0, 0.4214], ["Si", 0.6667, 0.1667, 0.4214], ["Si", 0.8333, 0.5, 0.4214], ["Si", 0.0, 0.8333, 0.4214], ["Si", 0.0, 0.3333, 0.4214], ["C", 1.0, 0.5, 0.4081], ["C", 0.1667, 0.8333, 0.4081], ["C", 0.0, 0.0, 0.4081], ["C", 0.1667, 0.3333, 0.4081], ["C", 0.3333, 0.6667, 0.4081], ["C", 0.3333, 0.1667, 0.4081], ["C", 0.5, 0.5, 0.4081], ["C", 0.6667, 0.8333, 0.4081], ["C", 0.5, 1.0, 0.4081], ["C", 0.6667, 0.3333, 0.4081], ["C", 0.8333, 0.6667, 0.4081], ["C", 0.8333, 0.1667, 0.4081], ["Si", 1.0, 0.5, 0.3679], ["Si", 0.1667, 0.8333, 0.3679], ["Si", 0.0, 0.0, 0.3679], ["Si", 0.1667, 0.3333, 0.3679], ["Si", 0.3333, 0.6667, 0.3679], ["Si", 0.3333, 0.1667, 0.3679], ["Si", 0.5, 0.5, 0.3679], ["Si", 0.6667, 0.8333, 0.3679], ["Si", 0.5, 1.0, 0.3679], ["Si", 0.6667, 0.3333, 0.3679], ["Si", 0.8333, 0.6667, 0.3679], ["Si", 0.8333, 0.1667, 0.3679], ["C", 0.1667, 0.6667, 0.3545], ["C", 0.3333, 0.0, 0.3545], ["C", 0.1667, 0.1667, 0.3545], ["C", 0.3333, 0.5, 0.3545], ["C", 0.5, 0.8333, 0.3545], ["C", 0.5, 0.3333, 0.3545], ["C", 0.6667, 0.6667, 0.3545], ["C", 0.8333, 0.0, 0.3545], ["C", 0.6667, 0.1667, 0.3545], ["C", 0.8333, 0.5, 0.3545], ["C", 0.0, 0.8333, 0.3545], ["C", 0.0, 0.3333, 0.3545], ["H", 0.1667, 0.6667, 0.3318], ["H", 0.3333, 0.0, 0.3318], ["H", 0.1667, 0.1667, 0.3318], ["H", 0.3333, 0.5, 0.3318], ["H", 0.5, 0.8333, 0.3318], ["H", 0.5, 0.3333, 0.3318], ["H", 0.6667, 0.6667, 0.3318], ["H", 0.8333, 0.0, 0.3318], ["H", 0.6667, 0.1667, 0.3318], ["H", 0.8333, 0.5, 0.3318], ["H", 0.0, 0.8333, 0.3318], ["H", 0.0, 0.3333, 0.3318], ["Si", 0.9975, 0.5048, 0.001], ["Si", 0.1727, 0.8341, 0.0004], ["Si", 0.0077, 0.0051, 0.0003], ["Si", 0.1642, 0.3358, 0.0011], ["Si", 0.333, 0.6725, 0.0005], ["Si", 0.3299, 0.1694, 0.002], ["Si", 0.5033, 0.5071, 0.9995], ["Si", 0.6683, 0.8367, 0.0007], ["Si", 0.5045, 0.0075, 0.9985], ["Si", 0.6619, 0.3312, 0.998], ["Si", 0.8301, 0.6704, 0.9992], ["Si", 0.843, 0.1742, 0.9999], ["C", 0.1661, 0.6677, 0.0146], ["C", 0.3365, 0.0036, 0.0133], ["C", 0.1664, 0.1714, 0.0151], ["C", 0.3345, 0.5039, 0.0121], ["C", 0.5017, 0.8393, 0.0127], ["C", 0.4997, 0.3369, 0.0125], ["C", 0.6672, 0.6705, 0.0146], ["C", 0.8378, 0.0037, 0.0124], ["C", 0.6716, 0.1704, 0.0123], ["C", 0.8277, 0.501, 0.0122], ["C", 0.0028, 0.8341, 0.0122], ["C", 0.0015, 0.34, 0.0146], ["Si", 0.1664, 0.6666, 0.054], ["Si", 0.3341, 0.0003, 0.0534], ["Si", 0.1663, 0.1674, 0.0543], ["Si", 0.3337, 0.5007, 0.0531], ["Si", 0.5003, 0.8348, 0.0532], ["Si", 0.5005, 0.3344, 0.0531], ["Si", 0.6668, 0.6671, 0.0538], ["Si", 0.8342, 0.0007, 0.0532], ["Si", 0.6676, 0.1674, 0.0529], ["Si", 0.8316, 0.4998, 0.0529], ["Si", 0.0003, 0.8331, 0.053], ["Si", 0.0001, 0.3345, 0.054], ["C", 0.1667, 0.5, 0.0667], ["C", 0.3333, 0.8333, 0.0667], ["C", 0.1667, 1.0, 0.0667], ["C", 0.3333, 0.3333, 0.0667], ["C", 0.5, 0.6667, 0.0667], ["C", 0.5, 0.1667, 0.0667], ["C", 0.6667, 0.5, 0.0667], ["C", 0.8333, 0.8333, 0.0667], ["C", 0.6667, 1.0, 0.0667], ["C", 0.8333, 0.3333, 0.0667], ["C", 0.0, 0.6667, 0.0667], ["C", 0.0, 0.1667, 0.0667], ["Si", 0.1667, 0.5, 0.1069], ["Si", 0.3333, 0.8333, 0.1069], ["Si", 0.1667, 1.0, 0.1069], ["Si", 0.3333, 0.3333, 0.1069], ["Si", 0.5, 0.6667, 0.1069], ["Si", 0.5, 0.1667, 0.1069], ["Si", 0.6667, 0.5, 0.1069], ["Si", 0.8333, 0.8333, 0.1069], ["Si", 0.6667, 1.0, 0.1069], ["Si", 0.8333, 0.3333, 0.1069], ["Si", 0.0, 0.6667, 0.1069], ["Si", 0.0, 0.1667, 0.1069], ["C", 0.1667, 0.6667, 0.1203], ["C", 0.3333, 0.0, 0.1203], ["C", 0.1667, 0.1667, 0.1203], ["C", 0.3333, 0.5, 0.1203], ["C", 0.5, 0.8333, 0.1203], ["C", 0.5, 0.3333, 0.1203], ["C", 0.6667, 0.6667, 0.1203], ["C", 0.8333, 0.0, 0.1203], ["C", 0.6667, 0.1667, 0.1203], ["C", 0.8333, 0.5, 0.1203], ["C", 0.0, 0.8333, 0.1203], ["C", 0.0, 0.3333, 0.1203], ["Si", 0.1667, 0.6667, 0.1603], ["Si", 0.3333, 0.0, 0.1603], ["Si", 0.1667, 0.1667, 0.1603], ["Si", 0.3333, 0.5, 0.1603], ["Si", 0.5, 0.8333, 0.1603], ["Si", 0.5, 0.3333, 0.1603], ["Si", 0.6667, 0.6667, 0.1603], ["Si", 0.8333, 0.0, 0.1603], ["Si", 0.6667, 0.1667, 0.1603], ["Si", 0.8333, 0.5, 0.1603], ["Si", 0.0, 0.8333, 0.1603], ["Si", 0.0, 0.3333, 0.1603], ["C", 1.0, 0.5, 0.1736], ["C", 0.1667, 0.8333, 0.1736], ["C", 0.0, 0.0, 0.1736], ["C", 0.1667, 0.3333, 0.1736], ["C", 0.3333, 0.6667, 0.1736], ["C", 0.3333, 0.1667, 0.1736], ["C", 0.5, 0.5, 0.1736], ["C", 0.6667, 0.8333, 0.1736], ["C", 0.5, 1.0, 0.1736], ["C", 0.6667, 0.3333, 0.1736], ["C", 0.8333, 0.6667, 0.1736], ["C", 0.8333, 0.1667, 0.1736], ["Si", 1.0, 0.5, 0.2138], ["Si", 0.1667, 0.8333, 0.2138], ["Si", 0.0, 0.0, 0.2138], ["Si", 0.1667, 0.3333, 0.2138], ["Si", 0.3333, 0.6667, 0.2138], ["Si", 0.3333, 0.1667, 0.2138], ["Si", 0.5, 0.5, 0.2138], ["Si", 0.6667, 0.8333, 0.2138], ["Si", 0.5, 1.0, 0.2138], ["Si", 0.6667, 0.3333, 0.2138], ["Si", 0.8333, 0.6667, 0.2138], ["Si", 0.8333, 0.1667, 0.2138], ["C", 0.1667, 0.6667, 0.2272], ["C", 0.3333, 0.0, 0.2272], ["C", 0.1667, 0.1667, 0.2272], ["C", 0.3333, 0.5, 0.2272], ["C", 0.5, 0.8333, 0.2272], ["C", 0.5, 0.3333, 0.2272], ["C", 0.6667, 0.6667, 0.2272], ["C", 0.8333, 0.0, 0.2272], ["C", 0.6667, 0.1667, 0.2272], ["C", 0.8333, 0.5, 0.2272], ["C", 0.0, 0.8333, 0.2272], ["C", 0.0, 0.3333, 0.2272], ["H", 0.1667, 0.6667, 0.2499], ["H", 0.3333, 0.0, 0.2499], ["H", 0.1667, 0.1667, 0.2499], ["H", 0.3333, 0.5, 0.2499], ["H", 0.5, 0.8333, 0.2499], ["H", 0.5, 0.3333, 0.2499], ["H", 0.6667, 0.6667, 0.2499], ["H", 0.8333, 0.0, 0.2499], ["H", 0.6667, 0.1667, 0.2499], ["H", 0.8333, 0.5, 0.2499], ["H", 0.0, 0.8333, 0.2499], ["H", 0.0, 0.3333, 0.2499], ["O", 0.0062, 0.4857, 0.6148], ["O", 0.9687, 0.4308, 0.7067], ["O", 0.9819, 0.1778, 0.8263], ["O", 0.3263, 0.3768, 0.7505], ["O", 0.5543, 0.4527, 0.7967], ["B", 0.5571, 0.4924, 0.6778], ["O", 0.0997, 0.1451, 0.6688], ["O", 0.6127, 0.8584, 0.7853], ["O", 0.3441, 0.0642, 0.7368], ["O", 0.6678, 0.3626, 0.7657], ["O", 0.5131, 0.0263, 0.9636], ["B", 0.114, 0.3089, 0.8239], ["O", 0.9809, 0.0069, 0.6151], ["O", 0.77, 0.362, 0.8759], ["B", 0.4144, 0.8808, 0.8289], ["O", 0.7282, 0.2668, 0.6785], ["Si", 0.1335, 0.8629, 0.652], ["B", 0.4919, 0.7542, 0.799], ["B", 0.6691, 0.8074, 0.7652], ["O", 0.0587, 0.0848, 0.8731], ["B", 0.2055, 0.1194, 0.6774], ["O", 0.1366, 0.9243, 0.7644], ["O", 0.263, 0.0527, 0.8816], ["O", 0.1874, 0.3695, 0.7998], ["O", 0.827, 0.6077, 0.8734], ["O", 0.7023, 0.1897, 0.9212], ["O", 0.4764, 0.6201, 0.8032], ["O", 0.1595, 0.8384, 0.6187], ["B", 0.8831, 0.755, 0.8751], ["Si", 0.8904, 0.4006, 0.6759], ["O", 0.5129, 0.2119, 0.8014], ["O", 0.9004, 0.5254, 0.9133], ["Si", 0.8315, 0.6462, 0.6519], ["B", 0.1149, 0.9959, 0.8761], ["O", 0.3542, 0.1999, 0.6161], ["O", 0.8066, 0.6755, 0.9646], ["B", 0.5501, 0.9396, 0.6775], ["O", 0.4389, 0.1396, 0.92], ["O", 0.5292, 0.2357, 0.707], ["B", 0.3857, 0.1576, 0.7145], ["O", 0.9515, 0.1767, 0.7026], ["O", 0.4619, 0.8445, 0.8532], ["O", 0.2562, 0.0854, 0.8035], ["B", 0.6208, 0.9081, 0.7248], ["Si", 0.6646, 0.6811, 0.9516], ["O", 0.6364, 0.3065, 0.9634], ["O", 0.2562, 0.7103, 0.7144], ["O", 0.7122, 0.878, 0.7399], ["O", 0.1929, 0.8222, 0.9658], ["Si", 0.3595, 0.4772, 0.722], ["B", 0.5689, 0.5843, 0.7897], ["B", 0.4441, 0.8363, 0.6304], ["B", 0.5667, 0.9273, 0.8721], ["B", 0.574, 0.3433, 0.7882], ["O", 0.8325, 0.149, 0.6141], ["B", 0.196, 0.7804, 0.7009], ["O", 0.4983, 0.487, 0.6147], ["O", 0.8797, 0.1974, 0.9655], ["O", 0.524, 0.5343, 0.9648], ["B", 0.1709, 0.0479, 0.7799], ["O", 0.4864, 0.8335, 0.6573], ["O", 0.0297, 0.8475, 0.8742], ["B", 0.3796, 0.7436, 0.7285], ["O", 0.6683, 0.6787, 0.7703], ["O", 0.9638, 0.8077, 0.6586], ["O", 0.4941, 0.3659, 0.6618], ["B", 0.206, 0.9444, 0.7394], ["O", 0.2115, 0.4165, 0.7039], ["O", 0.6093, 0.8604, 0.8921], ["O", 0.668, 0.8228, 0.9661], ["B", 0.0117, 0.2918, 0.9532], ["B", 0.3018, 0.0883, 0.9092], ["B", 0.594, 0.1832, 0.6892], ["O", 0.181, 0.7683, 0.6721], ["O", 0.4871, 0.9673, 0.6167], ["B", 0.1764, 0.0806, 0.9535], ["O", 0.4065, 0.6349, 0.7355], ["Si", 0.1722, 0.302, 0.7682], ["O", 0.0584, 0.3295, 0.7502], ["O", 0.6417, 0.9299, 0.6964], ["O", 0.9893, 0.514, 0.9666], ["Si", 0.019, 0.5164, 0.9325], ["O", 0.1446, 0.8539, 0.7167], ["O", 0.6617, 0.6976, 0.918], ["O", 0.1719, 0.6661, 0.9277], ["O", 0.2334, 0.0281, 0.6618], ["O", 0.697, 0.8638, 0.6158], ["O", 0.3597, 0.7049, 0.6166], ["Si", 0.8404, 0.0112, 0.628], ["O", 0.391, 0.9945, 0.8274], ["Si", 0.4967, 0.3448, 0.6282], ["O", 0.4928, 0.4983, 0.7022], ["Si", 0.5694, 0.1653, 0.9415], ["O", 0.7896, 0.8091, 0.8761], ["B", 0.0464, 0.3992, 0.6294], ["O", 0.1403, 0.3248, 0.9665], ["O", 0.0417, 0.0188, 0.9661], ["B", 0.9685, 0.1213, 0.678], ["O", 0.1571, 0.3576, 0.8517], ["O", 0.6375, 0.3354, 0.6164], ["O", 0.7206, 0.1794, 0.7425], ["O", 0.1363, 0.3544, 0.6171], ["O", 0.8159, 0.6465, 0.6174], ["B", 0.3864, 0.0947, 0.8103], ["B", 0.834, 0.4989, 0.8872], ["O", 0.6226, 0.0735, 0.8711], ["Si", 0.0153, 0.1985, 0.861], ["O", 0.1152, 0.1303, 0.7705], ["B", 0.692, 0.2653, 0.7538], ["O", 0.6843, 0.6098, 0.6687], ["O", 0.183, 0.0628, 0.9255], ["O", 0.994, 0.3616, 0.6561], ["O", 0.3896, 0.79, 0.8066], ["O", 0.8971, 0.2025, 0.8816], ["O", 0.3056, 0.1582, 0.9677], ["O", 0.4852, 0.8815, 0.7347], ["O", 0.2824, 0.1796, 0.7017], ["O", 0.3215, 0.6885, 0.9661], ["B", 0.6843, 0.7888, 0.895], ["O", 0.85, 0.035, 0.6613], ["B", 0.2339, 0.731, 0.9529], ["Si", 0.0458, 0.3382, 0.7161], ["Si", 0.7503, 0.2089, 0.8879], ["O", 0.8812, 0.5351, 0.6631], ["O", 0.0211, 0.3657, 0.9287], ["O", 0.512, 0.0437, 0.6795]]}, "structure_after_r2scan": {"lattice_angstrom": [[9.228, 5.328, 0.0], [-9.228, 5.328, 0.0], [0.0, 0.0, 47.11]], "sites_fractional": [["Si", 0.0008, 0.4964, 0.5808], ["Si", 0.1637, 0.8315, 0.5835], ["Si", 0.9984, 0.9995, 0.5806], ["Si", 0.1618, 0.3356, 0.5822], ["Si", 0.3373, 0.6712, 0.5817], ["Si", 0.3339, 0.169, 0.5814], ["Si", 0.4979, 0.4986, 0.5805], ["Si", 0.6708, 0.8353, 0.5805], ["Si", 0.4972, 0.9927, 0.5826], ["Si", 0.662, 0.3313, 0.5818], ["Si", 0.8297, 0.6607, 0.5838], ["Si", 0.8319, 0.1634, 0.5798], ["C", 0.1671, 0.6675, 0.5692], ["C", 0.3316, 0.9985, 0.57], ["C", 0.1664, 0.1685, 0.5693], ["C", 0.3312, 0.5007, 0.569], ["C", 0.5028, 0.8331, 0.5674], ["C", 0.499, 0.333, 0.5668], ["C", 0.6669, 0.6656, 0.5691], ["C", 0.834, 0.9995, 0.5661], ["C", 0.6629, 0.1639, 0.5696], ["C", 0.8326, 0.4974, 0.5694], ["C", 0.9973, 0.8299, 0.5698], ["C", 0.997, 0.3307, 0.5669], ["Si", 0.1669, 0.6672, 0.5287], ["Si", 0.3329, 0.9995, 0.529], ["Si", 0.1667, 0.1675, 0.5286], ["Si", 0.3327, 0.5001, 0.5285], ["Si", 0.5007, 0.8334, 0.528], ["Si", 0.4999, 0.3331, 0.5277], ["Si", 0.6671, 0.6666, 0.5285], ["Si", 0.8334, 0.9998, 0.5273], ["Si", 0.6655, 0.1659, 0.5287], ["Si", 0.833, 0.4995, 0.5287], ["Si", 0.9992, 0.832, 0.5289], ["Si", 0.9995, 0.3326, 0.5277], ["C", 0.1667, 0.5, 0.515], ["C", 0.3333, 0.8333, 0.515], ["C", 0.1667, 1.0, 0.515], ["C", 0.3333, 0.3333, 0.515], ["C", 0.5, 0.6667, 0.515], ["C", 0.5, 0.1667, 0.515], ["C", 0.6667, 0.5, 0.515], ["C", 0.8333, 0.8333, 0.515], ["C", 0.6667, 1.0, 0.515], ["C", 0.8333, 0.3333, 0.515], ["C", 0.0, 0.6667, 0.515], ["C", 0.0, 0.1667, 0.515], ["Si", 0.1667, 0.5, 0.4748], ["Si", 0.3333, 0.8333, 0.4748], ["Si", 0.1667, 1.0, 0.4748], ["Si", 0.3333, 0.3333, 0.4748], ["Si", 0.5, 0.6667, 0.4748], ["Si", 0.5, 0.1667, 0.4748], ["Si", 0.6667, 0.5, 0.4748], ["Si", 0.8333, 0.8333, 0.4748], ["Si", 0.6667, 1.0, 0.4748], ["Si", 0.8333, 0.3333, 0.4748], ["Si", 0.0, 0.6667, 0.4748], ["Si", 0.0, 0.1667, 0.4748], ["C", 0.1667, 0.6667, 0.4614], ["C", 0.3333, 0.0, 0.4614], ["C", 0.1667, 0.1667, 0.4614], ["C", 0.3333, 0.5, 0.4614], ["C", 0.5, 0.8333, 0.4614], ["C", 0.5, 0.3333, 0.4614], ["C", 0.6667, 0.6667, 0.4614], ["C", 0.8333, 0.0, 0.4614], ["C", 0.6667, 0.1667, 0.4614], ["C", 0.8333, 0.5, 0.4614], ["C", 0.0, 0.8333, 0.4614], ["C", 0.0, 0.3333, 0.4614], ["Si", 0.1667, 0.6667, 0.4214], ["Si", 0.3333, 0.0, 0.4214], ["Si", 0.1667, 0.1667, 0.4214], ["Si", 0.3333, 0.5, 0.4214], ["Si", 0.5, 0.8333, 0.4214], ["Si", 0.5, 0.3333, 0.4214], ["Si", 0.6667, 0.6667, 0.4214], ["Si", 0.8333, 0.0, 0.4214], ["Si", 0.6667, 0.1667, 0.4214], ["Si", 0.8333, 0.5, 0.4214], ["Si", 0.0, 0.8333, 0.4214], ["Si", 0.0, 0.3333, 0.4214], ["C", 1.0, 0.5, 0.4081], ["C", 0.1667, 0.8333, 0.4081], ["C", 0.0, 0.0, 0.4081], ["C", 0.1667, 0.3333, 0.4081], ["C", 0.3333, 0.6667, 0.4081], ["C", 0.3333, 0.1667, 0.4081], ["C", 0.5, 0.5, 0.4081], ["C", 0.6667, 0.8333, 0.4081], ["C", 0.5, 1.0, 0.4081], ["C", 0.6667, 0.3333, 0.4081], ["C", 0.8333, 0.6667, 0.4081], ["C", 0.8333, 0.1667, 0.4081], ["Si", 1.0, 0.5, 0.3679], ["Si", 0.1667, 0.8333, 0.3679], ["Si", 0.0, 0.0, 0.3679], ["Si", 0.1667, 0.3333, 0.3679], ["Si", 0.3333, 0.6667, 0.3679], ["Si", 0.3333, 0.1667, 0.3679], ["Si", 0.5, 0.5, 0.3679], ["Si", 0.6667, 0.8333, 0.3679], ["Si", 0.5, 1.0, 0.3679], ["Si", 0.6667, 0.3333, 0.3679], ["Si", 0.8333, 0.6667, 0.3679], ["Si", 0.8333, 0.1667, 0.3679], ["C", 0.1667, 0.6667, 0.3545], ["C", 0.3333, 0.0, 0.3545], ["C", 0.1667, 0.1667, 0.3545], ["C", 0.3333, 0.5, 0.3545], ["C", 0.5, 0.8333, 0.3545], ["C", 0.5, 0.3333, 0.3545], ["C", 0.6667, 0.6667, 0.3545], ["C", 0.8333, 0.0, 0.3545], ["C", 0.6667, 0.1667, 0.3545], ["C", 0.8333, 0.5, 0.3545], ["C", 0.0, 0.8333, 0.3545], ["C", 0.0, 0.3333, 0.3545], ["H", 0.1667, 0.6667, 0.3318], ["H", 0.3333, 0.0, 0.3318], ["H", 0.1667, 0.1667, 0.3318], ["H", 0.3333, 0.5, 0.3318], ["H", 0.5, 0.8333, 0.3318], ["H", 0.5, 0.3333, 0.3318], ["H", 0.6667, 0.6667, 0.3318], ["H", 0.8333, 0.0, 0.3318], ["H", 0.6667, 0.1667, 0.3318], ["H", 0.8333, 0.5, 0.3318], ["H", 0.0, 0.8333, 0.3318], ["H", 0.0, 0.3333, 0.3318], ["Si", 0.9966, 0.5016, 0.001], ["Si", 0.1717, 0.8317, 0.0004], ["Si", 0.0071, 0.0024, 0.0002], ["Si", 0.1639, 0.3331, 0.0011], ["Si", 0.3321, 0.6697, 0.0004], ["Si", 0.3296, 0.1669, 0.0018], ["Si", 0.5029, 0.5038, 0.9996], ["Si", 0.6677, 0.8333, 0.0004], ["Si", 0.5038, 0.0036, 0.999], ["Si", 0.6615, 0.3274, 0.9979], ["Si", 0.8306, 0.6673, 0.9997], ["Si", 0.842, 0.171, 1.0], ["C", 0.1653, 0.6651, 0.0145], ["C", 0.336, 0.0014, 0.0133], ["C", 0.1662, 0.1692, 0.015], ["C", 0.334, 0.5015, 0.012], ["C", 0.5013, 0.8359, 0.0126], ["C", 0.4996, 0.3342, 0.0123], ["C", 0.6669, 0.668, 0.0146], ["C", 0.8368, 0.0008, 0.0122], ["C", 0.6711, 0.1676, 0.0124], ["C", 0.8274, 0.4979, 0.0122], ["C", 0.0024, 0.8322, 0.0123], ["C", 0.0011, 0.3376, 0.0145], ["Si", 0.1662, 0.6661, 0.0539], ["Si", 0.3339, 0.9999, 0.0534], ["Si", 0.1662, 0.1671, 0.0542], ["Si", 0.3335, 0.5002, 0.053], ["Si", 0.5003, 0.834, 0.0531], ["Si", 0.5004, 0.3339, 0.053], ["Si", 0.6666, 0.6667, 0.0538], ["Si", 0.834, 0.0001, 0.053], ["Si", 0.6677, 0.167, 0.0529], ["Si", 0.8313, 0.499, 0.0529], ["Si", 0.0003, 0.8328, 0.053], ["Si", 0.0, 0.3342, 0.0539], ["C", 0.1667, 0.5, 0.0667], ["C", 0.3333, 0.8333, 0.0667], ["C", 0.1667, 1.0, 0.0667], ["C", 0.3333, 0.3333, 0.0667], ["C", 0.5, 0.6667, 0.0667], ["C", 0.5, 0.1667, 0.0667], ["C", 0.6667, 0.5, 0.0667], ["C", 0.8333, 0.8333, 0.0667], ["C", 0.6667, 1.0, 0.0667], ["C", 0.8333, 0.3333, 0.0667], ["C", 0.0, 0.6667, 0.0667], ["C", 0.0, 0.1667, 0.0667], ["Si", 0.1667, 0.5, 0.1069], ["Si", 0.3333, 0.8333, 0.1069], ["Si", 0.1667, 1.0, 0.1069], ["Si", 0.3333, 0.3333, 0.1069], ["Si", 0.5, 0.6667, 0.1069], ["Si", 0.5, 0.1667, 0.1069], ["Si", 0.6667, 0.5, 0.1069], ["Si", 0.8333, 0.8333, 0.1069], ["Si", 0.6667, 1.0, 0.1069], ["Si", 0.8333, 0.3333, 0.1069], ["Si", 0.0, 0.6667, 0.1069], ["Si", 0.0, 0.1667, 0.1069], ["C", 0.1667, 0.6667, 0.1203], ["C", 0.3333, 0.0, 0.1203], ["C", 0.1667, 0.1667, 0.1203], ["C", 0.3333, 0.5, 0.1203], ["C", 0.5, 0.8333, 0.1203], ["C", 0.5, 0.3333, 0.1203], ["C", 0.6667, 0.6667, 0.1203], ["C", 0.8333, 0.0, 0.1203], ["C", 0.6667, 0.1667, 0.1203], ["C", 0.8333, 0.5, 0.1203], ["C", 0.0, 0.8333, 0.1203], ["C", 0.0, 0.3333, 0.1203], ["Si", 0.1667, 0.6667, 0.1603], ["Si", 0.3333, 0.0, 0.1603], ["Si", 0.1667, 0.1667, 0.1603], ["Si", 0.3333, 0.5, 0.1603], ["Si", 0.5, 0.8333, 0.1603], ["Si", 0.5, 0.3333, 0.1603], ["Si", 0.6667, 0.6667, 0.1603], ["Si", 0.8333, 0.0, 0.1603], ["Si", 0.6667, 0.1667, 0.1603], ["Si", 0.8333, 0.5, 0.1603], ["Si", 0.0, 0.8333, 0.1603], ["Si", 0.0, 0.3333, 0.1603], ["C", 1.0, 0.5, 0.1736], ["C", 0.1667, 0.8333, 0.1736], ["C", 0.0, 0.0, 0.1736], ["C", 0.1667, 0.3333, 0.1736], ["C", 0.3333, 0.6667, 0.1736], ["C", 0.3333, 0.1667, 0.1736], ["C", 0.5, 0.5, 0.1736], ["C", 0.6667, 0.8333, 0.1736], ["C", 0.5, 1.0, 0.1736], ["C", 0.6667, 0.3333, 0.1736], ["C", 0.8333, 0.6667, 0.1736], ["C", 0.8333, 0.1667, 0.1736], ["Si", 1.0, 0.5, 0.2138], ["Si", 0.1667, 0.8333, 0.2138], ["Si", 0.0, 0.0, 0.2138], ["Si", 0.1667, 0.3333, 0.2138], ["Si", 0.3333, 0.6667, 0.2138], ["Si", 0.3333, 0.1667, 0.2138], ["Si", 0.5, 0.5, 0.2138], ["Si", 0.6667, 0.8333, 0.2138], ["Si", 0.5, 1.0, 0.2138], ["Si", 0.6667, 0.3333, 0.2138], ["Si", 0.8333, 0.6667, 0.2138], ["Si", 0.8333, 0.1667, 0.2138], ["C", 0.1667, 0.6667, 0.2272], ["C", 0.3333, 0.0, 0.2272], ["C", 0.1667, 0.1667, 0.2272], ["C", 0.3333, 0.5, 0.2272], ["C", 0.5, 0.8333, 0.2272], ["C", 0.5, 0.3333, 0.2272], ["C", 0.6667, 0.6667, 0.2272], ["C", 0.8333, 0.0, 0.2272], ["C", 0.6667, 0.1667, 0.2272], ["C", 0.8333, 0.5, 0.2272], ["C", 0.0, 0.8333, 0.2272], ["C", 0.0, 0.3333, 0.2272], ["H", 0.1667, 0.6667, 0.2499], ["H", 0.3333, 0.0, 0.2499], ["H", 0.1667, 0.1667, 0.2499], ["H", 0.3333, 0.5, 0.2499], ["H", 0.5, 0.8333, 0.2499], ["H", 0.5, 0.3333, 0.2499], ["H", 0.6667, 0.6667, 0.2499], ["H", 0.8333, 0.0, 0.2499], ["H", 0.6667, 0.1667, 0.2499], ["H", 0.8333, 0.5, 0.2499], ["H", 0.0, 0.8333, 0.2499], ["H", 0.0, 0.3333, 0.2499], ["O", 0.0094, 0.4798, 0.6152], ["O", 0.9681, 0.4053, 0.7075], ["O", 0.9721, 0.1344, 0.8279], ["O", 0.32, 0.3389, 0.7515], ["O", 0.5366, 0.3865, 0.7988], ["B", 0.5564, 0.4764, 0.679], ["O", 0.095, 0.1115, 0.6704], ["O", 0.5983, 0.7935, 0.7865], ["O", 0.3595, 0.0496, 0.7365], ["O", 0.6599, 0.3075, 0.768], ["O", 0.5132, 0.0173, 0.9641], ["B", 0.1042, 0.2656, 0.8248], ["O", 0.9807, 0.0013, 0.615], ["O", 0.7825, 0.337, 0.8757], ["B", 0.4053, 0.8285, 0.83], ["O", 0.7359, 0.2401, 0.6773], ["Si", 0.1365, 0.8444, 0.652], ["B", 0.4799, 0.6916, 0.8013], ["B", 0.6521, 0.741, 0.7662], ["O", 0.0562, 0.0481, 0.8743], ["B", 0.2082, 0.096, 0.6782], ["O", 0.1555, 0.8976, 0.7641], ["O", 0.2593, 0.0152, 0.8832], ["O", 0.175, 0.325, 0.8004], ["O", 0.8224, 0.5752, 0.8709], ["O", 0.6992, 0.1703, 0.9214], ["O", 0.4649, 0.5578, 0.8058], ["O", 0.158, 0.8273, 0.6183], ["B", 0.8796, 0.7221, 0.8739], ["Si", 0.8937, 0.3823, 0.6763], ["O", 0.5066, 0.1499, 0.8032], ["O", 0.8936, 0.5102, 0.913], ["Si", 0.832, 0.6296, 0.6528], ["B", 0.1124, 0.9592, 0.8771], ["O", 0.3516, 0.1941, 0.616], ["O", 0.8086, 0.6703, 0.9651], ["B", 0.5586, 0.9069, 0.679], ["O", 0.4391, 0.1263, 0.9203], ["O", 0.5383, 0.2178, 0.7051], ["B", 0.3968, 0.1406, 0.7138], ["O", 0.9476, 0.1491, 0.7033], ["O", 0.4694, 0.8134, 0.8541], ["O", 0.2522, 0.0496, 0.8048], ["B", 0.6183, 0.8569, 0.7261], ["Si", 0.6668, 0.6738, 0.9521], ["O", 0.6365, 0.2977, 0.9631], ["O", 0.2703, 0.6848, 0.7112], ["O", 0.7012, 0.8153, 0.7412], ["O", 0.1907, 0.8187, 0.9657], ["Si", 0.3537, 0.4435, 0.7235], ["B", 0.5521, 0.5183, 0.7914], ["B", 0.4494, 0.827, 0.6301], ["B", 0.5725, 0.9051, 0.8724], ["B", 0.564, 0.2819, 0.7903], ["O", 0.8349, 0.1449, 0.6144], ["B", 0.2108, 0.7591, 0.6992], ["O", 0.4959, 0.4807, 0.615], ["O", 0.879, 0.1924, 0.9656], ["O", 0.5247, 0.5287, 0.9649], ["B", 0.1738, 0.0136, 0.7803], ["O", 0.4967, 0.8173, 0.6563], ["O", 0.027, 0.8114, 0.8742], ["B", 0.3791, 0.7098, 0.7292], ["O", 0.6467, 0.6094, 0.771], ["O", 0.9681, 0.7887, 0.66], ["O", 0.4888, 0.3546, 0.662], ["B", 0.2259, 0.9247, 0.7389], ["O", 0.2077, 0.3847, 0.7049], ["O", 0.6235, 0.8473, 0.8925], ["O", 0.668, 0.8158, 0.9657], ["B", 0.0107, 0.2865, 0.9532], ["B", 0.3008, 0.0683, 0.9101], ["B", 0.605, 0.1581, 0.6896], ["O", 0.1873, 0.7476, 0.6705], ["O", 0.4885, 0.9593, 0.6172], ["B", 0.1768, 0.0759, 0.9535], ["O", 0.3904, 0.5949, 0.7388], ["Si", 0.1645, 0.2618, 0.7687], ["O", 0.0529, 0.2934, 0.7509], ["O", 0.639, 0.8768, 0.6976], ["O", 0.9856, 0.5068, 0.9666], ["Si", 0.015, 0.5084, 0.9326], ["O", 0.1681, 0.8353, 0.7161], ["O", 0.6698, 0.6826, 0.9184], ["O", 0.1656, 0.6599, 0.9277], ["O", 0.2401, 0.0086, 0.6623], ["O", 0.6969, 0.8594, 0.6152], ["O", 0.3608, 0.6977, 0.6162], ["Si", 0.84, 0.0049, 0.6276], ["O", 0.3625, 0.9284, 0.8271], ["Si", 0.4936, 0.3383, 0.6283], ["O", 0.4928, 0.4781, 0.7041], ["Si", 0.5699, 0.1543, 0.9419], ["O", 0.7879, 0.7781, 0.8749], ["B", 0.0519, 0.3936, 0.6293], ["O", 0.1395, 0.3212, 0.9664], ["O", 0.042, 0.0153, 0.9659], ["B", 0.9658, 0.095, 0.6787], ["O", 0.1501, 0.317, 0.8524], ["O", 0.6349, 0.33, 0.6165], ["O", 0.7235, 0.1409, 0.7414], ["O", 0.1407, 0.3494, 0.6166], ["O", 0.817, 0.6385, 0.6184], ["B", 0.3734, 0.0405, 0.8117], ["B", 0.8342, 0.4737, 0.8863], ["O", 0.6211, 0.0502, 0.8711], ["Si", 0.0097, 0.1591, 0.8624], ["O", 0.1123, 0.0908, 0.7706], ["B", 0.6896, 0.2173, 0.7548], ["O", 0.6852, 0.5929, 0.6701], ["O", 0.1841, 0.053, 0.9257], ["O", 0.0033, 0.3542, 0.6563], ["O", 0.3797, 0.7288, 0.8094], ["O", 0.8931, 0.164, 0.8834], ["O", 0.3057, 0.1563, 0.9676], ["O", 0.4888, 0.8443, 0.7362], ["O", 0.2899, 0.1601, 0.7018], ["O", 0.3179, 0.6838, 0.9659], ["B", 0.6912, 0.7686, 0.8949], ["O", 0.8479, 0.0205, 0.6612], ["B", 0.2291, 0.7254, 0.9529], ["Si", 0.0419, 0.3093, 0.7169], ["Si", 0.7515, 0.1821, 0.8886], ["O", 0.8769, 0.514, 0.6642], ["O", 0.0189, 0.3588, 0.9285], ["O", 0.5266, 0.0139, 0.6838]]}, "definitions": "The barrier for holes is the channel's valence edge less the insulator's, and that for electrons is the insulator's conduction edge less the channel's. By our own rule, the glass's valence edge passes over one filled level for every 20 anions, which in oxides usually puts it 0.2 to 0.7 eV under the highest, and with nitrogen can put it further. Its conduction edge passes over up to as many empty levels that are spread over fewer than ten atoms.", "run_times": ["r²SCAN and HSE06 on the channel's crystal (8 atoms): 8 s on 16 vCPUs (Intel Xeon).", "melt, quench and vibrations of the glass with PET-MAD, 6 runs (122 atoms): 3,796 to 4,009 s each on 4 vCPUs (AMD EPYC).", "r²SCAN relaxation of the glass in the DFT code, 6 runs (122 atoms): 417 to 1,192 s each on 16 vCPUs (AMD EPYC, Intel Xeon).", "levels of the glass in the DFT code, once with HSE06 and twice with dielectric-dependent PBE0, 6 runs (122 atoms): 204 to 392 s each on 16 vCPUs (AMD EPYC).", "melt and quench of the insulator on the channel with PET-MAD, 10 runs (294 atoms): 834 to 2,207 s each on 16 vCPUs (AMD EPYC, Intel Xeon).", "r²SCAN relaxation of the stack in the DFT code, 10 runs (390 atoms): 211 to 672 s each on 16 vCPUs (AMD EPYC, Intel Xeon)."]}